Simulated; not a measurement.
{"formula": "YAuS2", "space_group": "P6_3/mmc", "property": "band gap", "method": {"name": "HSE06, without phonons or spin–orbit coupling, but for the values that name the coupling", "program": "dft", "known_error": "In our tests on 150 semiconductors to which it gave 1 to 4 eV, HSE06 missed the measured gap by 0.3 eV on average, and was up to about 1 eV too narrow in ionic ones."}, "notes": ["The change that spin–orbit coupling makes to the gap is from HSE06 made self-consistent with it.", "In our tests on 16 gaps under 4 eV, HSE06 with the coupling was 0.2 eV narrower than measured on average, and it can be 1 eV narrower in an ionic crystal."], "caution": "The crystal's structure or ground state is in some doubt; see the notes after the results.", "structure": {"cell": {"a": 4.061, "c": 14.715}, "sites": [["Y", "2a", 0, 0, 0], ["Au", "2c", "1/3", "2/3", 0.25], ["S", "4f", "1/3", "2/3", 0.0951]], "relaxed_in": "r²SCAN+rVV10", "starting_structure": "a calculated one, made by putting other elements into a structure from the Materials Project or the Crystallography Open Database and relaxing it with the learned potential PET-OMat"}, "values": {"band_gap_eV": 2.59, "gap_type": "indirect", "valence_top_at": "Γ", "conduction_bottom_at": "M", "least_direct_gap_eV": 3.0, "least_direct_gap_at": "Γ", "band_gap_with_spin_orbit_eV": 2.42, "least_direct_gap_with_spin_orbit_eV": 2.86}, "ground_state": {"method": "r²SCAN+rVV10", "program": "dft", "energy_above_hull_meV_per_atom": 79, "band_gap_eV": 1.87, "band_gap_with_spin_orbit_eV": 1.69, "magnetic_order": "none"}, "notes_on_the_results": {"notes": ["The remaining notes are on the crystal's structure and ground state.", "Another structure of this formula, one built by analogy with a form of YCuS₂, in space group Pnma, lies 38 meV per atom below the crystal."]}, "run_times": {"this_property": ["HSE06 single point, 2 runs (8 atoms): 11 s (72 k-points) and 12 s (32 k-points) on 16 vCPUs (AMD EPYC).", "HSE06+SOC single point (8 atoms, 32 k-points): 51 s on 16 vCPUs (AMD EPYC).", "Together these used 20 vCPU-minutes."]}}